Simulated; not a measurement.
{"material": "Ir on InP(110)", "family": "semiconductors under one contact", "design": {"semiconductor": "InP", "face": "(110)", "contact": "Ir"}, "name": "Ir on InP(110)", "semiconductor": "InP", "semiconductor_face": "(110)", "contact": "Ir", "contact_structure": "fcc", "contact_space_group": "Fm-3m", "spin": "none, so any magnetic order is left out", "terminating_element": null, "segregated_element": null, "method": "Periodic cells of alternating semiconductor and contact, each with two interfaces and its own orientation of the contact, which takes the strain. The learned potential PET-MAD chose each cell's endings and arrangement. Our DFT code then relaxed all but the semiconductor's middle in r²SCAN (PAW, 480 eV). A barrier joins r²SCAN's Fermi level to the bulk's HSE06 band edges through the electrostatic potential in that middle, with spin–orbit coupling in the valence edge. It and the interface energy are means of the cell's two interfaces. The interface energy is against the bulk semiconductor and the strained contact, whose strain energy is the learned potential's, at the chemical potentials given, which are in the middle of any range that is left free, and against the pure element for any added atoms. That with no reservoir has each cell at the potentials that favour it least, of those that the two crystals allow. A relaxation has settled once its forces are under 0.12 eV/Å and the next step promises under 0.03 eV, or once they are under 0.35 eV/Å and two steps have gained under 0.03 eV.", "check_against_measurements": {"summary": "The calculated electron barriers were compared with 84 published values, for cleanly laid metals and a few silicides on 16 semiconductors, and their difference between two semiconductors under one contact was 0.42 eV off (root mean square), or 0.38 eV without two partly finished cases. Diamond, SiC, GaN and ZnO were then set aside, as their barriers had been 0.6 to 1.2 eV off in separate checks of changing the contact, and on the other eleven it was 0.30 eV off, against 0.58 eV for predicting none, with barriers that were 0.16 eV too low on average, and nearly 0.4 eV on ZnS, ZnTe and CdTe. The difference between two contacts on one III–V crystal was worse than predicting none, and so was that between two nitrides or other such compounds on Si or Ge. On Ge, counting a later comparison, six of the seven contacts that were calculated under 0.35 eV measure 0.49 to 0.60. The ordered alloys, InAs, GaSb, AlSb, AlP, BP, BAs, BeTe, CdSe, the polar faces of CdS, compound contacts on any of these but Si and Ge, hole barriers, interface energies and the effect of changing the face are unchecked.", "properties": {"electron barrier": {"bar": "missed, with an error in a change of 0.42 eV, against a bar of 0.40 and 1.50 for predicting no change, once two partly finished cases are counted", "least_change_taken_as_resolved": "0.45 eV"}}, "failed": {"a barrier's change between two contacts on one III–V crystal": "an error in a change of 0.22 eV, against a bar of 0.40 and 0.17 for predicting no change", "a barrier's change between two nitrides or other such compounds on Si or Ge": "an error in a change of 0.36 eV, against a bar of 0.40 and 0.26 for predicting no change"}}, "notes": ["every interface is clean and at 0 K; the search lets the outer 3 to 4 Å of each crystal mix, which for a reactive metal can take up most or all of the contact, as that may be only 11 Å thick", "the search is short and can miss the lowest arrangement, and the barriers have no image lowering or band bending", "the k-mesh is shifted to leave out the zone's centre, so states at a band's very edge aren't sampled; a negative barrier means that the Fermi level lies in the band, and its size is rough", "VASP supplied the band edges' small steps from the k-mesh to the true extrema, and the spin–orbit shift"], "caution": "Some of these results are doubtful; see the notes after them.", "electron_barrier_eV": 0.11, "hole_barrier_eV": 1.22, "hse06_band_gap_eV": 1.34, "interface_energy_J_per_m2": 0.79, "interface_energy_with_no_reservoir_J_per_m2": 0.85, "values_are": "means over the cells", "cells_without_a_result": 0, "barrier_standard_error_eV": 0.13, "barrier_standard_error_is": "from these cells' scatter", "chemical_potentials_against_the_elements_eV": {"In": -0.38, "P": -0.38, "Ir": 0.0}, "cells": [{"contact_face": "(111)", "contact_strains_percent": [2.4, 0.3], "area_angstrom2": 98.6, "formula": "In56Ir90P58", "electron_barrier_eV": -0.2, "hole_barrier_eV": 1.54, "interface_energy_J_per_m2": 0.82, "k_mesh": [4, 2, 1], "largest_force_eV_per_angstrom": 0.067, "relaxation_settled": true, "thickest_mixed_layer_angstrom": 0.0, "contact_atoms": 90, "contact_atoms_over_3.6_angstrom_from_the_semiconductors": 60, "structure_from_the_learned_potential": {"lattice_angstrom": [[-8.349, 0.0, 0.0], [-4.174, -11.807, 0.0], [2.369, 3.558, 42.649]], "species": ["Ir", "Ir", "Ir", "Ir", "Ir", "Ir", "Ir", "Ir", "Ir", "Ir", "Ir", "Ir", "Ir", "Ir", "Ir", "Ir", "Ir", "Ir", "Ir", "Ir", "Ir", "Ir", "Ir", "Ir", "Ir", "Ir", "Ir", "Ir", "Ir", "Ir", "P", "P", "P", "P", "P", "In", "In", "In", "In", "In", "In", "In", "In", "P", "P", "P", "P", "P", "P", "P", "In", "In", "P", "In", "In", "In", "P", "In", "P", "In", "P", "In", "P", "In", "In", "In", "In", "P", "P", "P", "P", "In", "In", "In", "In", "P", "P", "P", "P", "In", "In", "In", "In", "P", "P", "P", "P", "In", "In", "In", "In", "P", "P", "P", "P", "In", "In", "In", "In", "P", "P", "P", "P", "In", "In", "In", "In", "P", "P", "P", "P", "P", "In", "P", "In", "P", "P", "In", "In", "In", "In", "P", "P", "In", "In", "P", "P", "P", "P", "P", "P", "In", "In", "In", "In", "In", "In", "In", "In", "P", "P", "P", "P", "P", "Ir", "Ir", "Ir", "Ir", "Ir", "Ir", "Ir", "Ir", "Ir", "Ir", "Ir", "Ir", "Ir", "Ir", "Ir", "Ir", "Ir", "Ir", "Ir", "Ir", "Ir", "Ir", "Ir", "Ir", "Ir", "Ir", "Ir", "Ir", "Ir", "Ir", "Ir", "Ir", "Ir", "Ir", "Ir", "Ir", "Ir", "Ir", "Ir", "Ir", "Ir", "Ir", "Ir", "Ir", "Ir", "Ir", "Ir", "Ir", "Ir", "Ir", "Ir", "Ir", "Ir", "Ir", "Ir", "Ir", "Ir", "Ir", "Ir", "Ir"], "cartesian_positions_angstrom": [[-8.633, -2.475, -18.097], [-8.645, -7.205, -18.038], [-4.451, -9.576, -18.031], [-4.482, -0.122, -18.031], [-1.67, -0.137, -18.075], [-7.238, -0.125, -18.044], [-3.083, -2.483, -18.05], [-10.026, -4.855, -18.05], [-4.467, -4.85, -17.998], [-5.867, -7.217, -17.991], [-7.259, -4.848, -18.023], [-3.063, -7.223, -17.996], [-7.278, -9.562, -18.006], [-5.871, -2.458, -17.973], [-10.027, -9.582, -17.961], [-5.856, -10.361, -15.927], [-1.689, -3.294, -15.893], [-3.038, -0.91, -15.857], [-8.64, -5.607, -15.835], [-7.274, -3.302, -15.824], [-4.444, -3.254, -15.809], [-4.46, -8.031, -15.692], [-11.482, -10.328, -15.761], [-0.385, -0.91, -15.763], [-7.245, -7.995, -15.728], [-3.063, -5.625, -15.743], [-10.028, -7.965, -15.74], [-5.865, -5.616, -15.725], [-8.582, -10.349, -15.655], [-5.858, -0.946, -15.524], [-8.708, -2.58, -14.155], [-8.575, -7.035, -14.11], [-7.476, -0.078, -14.1], [-4.452, -6.426, -14.091], [-4.208, -0.21, -14.098], [-6.027, -9.105, -13.625], [-5.933, -3.59, -13.604], [-2.905, -3.696, -13.601], [-10.184, -9.352, -13.563], [-8.474, -6.022, -11.644], [-12.342, -11.761, -11.539], [-8.227, -11.771, -11.509], [-4.324, -6.094, -11.442], [-6.116, -10.305, -11.427], [-2.238, -4.595, -11.369], [-6.379, -4.551, -11.356], [-10.281, -10.254, -11.259], [-8.352, -1.475, -9.496], [-4.155, -1.49, -9.473], [-8.315, -7.341, -9.425], [-2.084, -2.972, -9.402], [-6.27, -2.94, -9.383], [-4.192, -7.443, -9.322], [-6.279, -8.873, -9.307], [-10.386, -8.77, -9.221], [-8.357, -0.032, -7.324], [-2.066, -4.423, -7.316], [-4.181, -0.039, -7.313], [-6.246, -4.405, -7.312], [-8.323, -5.889, -7.293], [-6.276, -10.381, -7.288], [-4.167, -5.879, -7.277], [-10.435, -10.375, -7.278], [-6.262, -2.952, -5.218], [-2.087, -2.952, -5.218], [-6.262, -8.855, -5.218], [-10.436, -8.855, -5.218], [-8.349, -7.38, -5.218], [-4.174, -7.38, -5.218], [-4.174, -1.476, -5.218], [-8.349, -1.476, -5.218], [-4.174, 0.0, -3.131], [0.0, 0.0, -3.131], [-4.174, -5.904, -3.131], [-8.349, -5.904, -3.131], [-6.262, -4.428, -3.131], [-2.087, -4.428, -3.131], [-6.262, -10.331, -3.131], [-10.436, -10.331, -3.131], [-6.262, -8.855, -1.044], [-10.436, -8.855, -1.044], [-2.087, -2.952, -1.044], [-6.262, -2.952, -1.044], [-4.174, -1.476, -1.044], [-8.349, -1.476, -1.044], [-4.174, -7.38, -1.044], [-8.349, -7.38, -1.044], [-4.174, -5.904, 1.044], [-8.349, -5.904, 1.044], [0.0, 0.0, 1.044], [-4.174, 0.0, 1.044], [-6.262, -10.331, 1.044], [-10.436, -10.331, 1.044], [-2.087, -4.428, 1.044], [-6.262, -4.428, 1.044], [-2.087, -2.952, 3.131], [-6.262, -2.952, 3.131], [-10.436, -8.855, 3.131], [-6.262, -8.855, 3.131], [-4.174, -7.38, 3.131], [-8.349, -7.38, 3.131], [-8.349, -1.476, 3.131], [-4.174, -1.476, 3.131], [0.0, 0.0, 5.218], [-4.174, 0.0, 5.218], [-8.349, -5.904, 5.218], [-4.174, -5.904, 5.218], [-2.087, -4.428, 5.218], [-6.262, -4.428, 5.218], [-10.436, -10.331, 5.218], [-6.262, -10.331, 5.218], [-4.171, -7.443, 7.268], [-6.269, -2.915, 7.269], [-8.362, -7.445, 7.267], [-2.095, -2.923, 7.289], [-4.18, -1.45, 7.319], [-8.356, -1.45, 7.32], [-10.443, -8.912, 7.328], [-6.267, -8.905, 7.339], [-4.149, -5.88, 9.239], [-8.4, -5.881, 9.237], [-6.274, -4.507, 9.283], [-2.098, -4.399, 9.398], [-4.19, -0.007, 9.416], [-8.354, -0.005, 9.416], [-6.272, -10.347, 9.517], [-10.445, -10.325, 9.519], [-8.362, -7.315, 11.325], [-4.186, -7.313, 11.329], [-8.339, -1.674, 11.356], [-4.21, -1.676, 11.356], [-6.277, -3.197, 11.428], [-6.275, -8.801, 11.551], [-10.45, -8.781, 11.583], [-2.101, -3.119, 11.644], [-8.123, -6.178, 13.528], [-4.439, -6.176, 13.532], [-4.767, -0.762, 13.606], [-7.79, -0.753, 13.608], [-2.109, -4.289, 14.074], [-6.28, -3.533, 14.088], [-6.279, -11.598, 14.106], [-10.454, -9.246, 14.14], [-6.278, -8.467, 14.174], [-6.275, -5.289, 15.515], [-7.7, -2.86, 15.747], [-4.856, -2.862, 15.749], [-6.275, -10.019, 15.777], [-9.104, -5.248, 15.746], [-10.453, -7.628, 15.752], [-3.454, -5.252, 15.754], [-7.703, -7.636, 15.768], [-4.853, -7.637, 15.775], [-9.078, -9.992, 15.787], [-11.826, -9.994, 15.79], [-6.277, -0.52, 15.835], [-2.104, -2.878, 15.836], [-3.455, -0.541, 15.856], [-0.753, -0.541, 15.86], [-7.642, -6.025, 17.952], [-4.909, -6.026, 17.959], [-9.043, -8.393, 17.995], [-3.51, -8.396, 18.006], [-9.044, -3.669, 18.012], [-3.513, -3.669, 18.023], [-4.898, -1.325, 18.031], [-7.654, -1.326, 18.029], [-7.655, -10.757, 18.046], [-4.902, -10.76, 18.049], [-10.454, -6.022, 18.006], [-10.449, -10.769, 18.029], [-6.272, -3.686, 18.016], [-2.105, -1.317, 18.079], [-6.276, -8.38, 18.057], [-7.667, -4.454, 20.176], [-2.098, -4.455, 20.239], [-9.056, -6.805, 20.172], [-4.889, -4.457, 20.195], [-3.492, -6.815, 20.195], [-10.446, -9.175, 20.211], [-6.285, -6.799, 20.23], [-4.876, -9.166, 20.198], [-11.833, -11.543, 20.207], [-7.681, -9.161, 20.193], [-6.28, -11.528, 20.267], [-9.054, -2.097, 20.22], [-9.065, -11.535, 20.213], [-3.499, -2.09, 20.229], [-6.275, -2.114, 20.246], [-9.056, -5.23, 22.443], [-3.494, -5.223, 22.435], [-10.439, -7.581, 22.39], [-6.275, -5.228, 22.451], [-4.898, -7.58, 22.417], [-11.853, -9.956, 22.411], [-7.658, -7.584, 22.444], [-6.285, -9.942, 22.429], [-0.729, -0.52, 22.432], [-9.041, -9.952, 22.427], [-3.48, -0.512, 22.45], [-2.102, -2.874, 22.455], [-6.27, -0.51, 22.398], [-4.87, -2.883, 22.454], [-7.675, -2.888, 22.437]]}, "structure_relaxed_in_r2scan": {"lattice_angstrom": [[-8.349, 0.0, 0.0], [-4.174, -11.807, 0.0], [2.356, 3.577, 42.679]], "species": ["Ir", "Ir", "Ir", "Ir", "Ir", "Ir", "Ir", "Ir", "Ir", "Ir", "Ir", "Ir", "Ir", "Ir", "Ir", "Ir", "Ir", "Ir", "Ir", "Ir", "Ir", "Ir", "Ir", "Ir", "Ir", "Ir", "Ir", "Ir", "Ir", "Ir", "P", "P", "P", "P", "P", "In", "In", "In", "In", "In", "In", "In", "In", "P", "P", "P", "P", "P", "P", "P", "In", "In", "P", "In", "In", "In", "P", "In", "P", "In", "P", "In", "P", "In", "In", "In", "In", "P", "P", "P", "P", "In", "In", "In", "In", "P", "P", "P", "P", "In", "In", "In", "In", "P", "P", "P", "P", "In", "In", "In", "In", "P", "P", "P", "P", "In", "In", "In", "In", "P", "P", "P", "P", "In", "In", "In", "In", "P", "P", "P", "P", "P", "In", "P", "In", "P", "P", "In", "In", "In", "In", "P", "P", "In", "In", "P", "P", "P", "P", "P", "P", "In", "In", "In", "In", "In", "In", "In", "In", "P", "P", "P", "P", "P", "Ir", "Ir", "Ir", "Ir", "Ir", "Ir", "Ir", "Ir", "Ir", "Ir", "Ir", "Ir", "Ir", "Ir", "Ir", "Ir", "Ir", "Ir", "Ir", "Ir", "Ir", "Ir", "Ir", "Ir", "Ir", "Ir", "Ir", "Ir", "Ir", "Ir", "Ir", "Ir", "Ir", "Ir", "Ir", "Ir", "Ir", "Ir", "Ir", "Ir", "Ir", "Ir", "Ir", "Ir", "Ir", "Ir", "Ir", "Ir", "Ir", "Ir", "Ir", "Ir", "Ir", "Ir", "Ir", "Ir", "Ir", "Ir", "Ir", "Ir"], "cartesian_positions_angstrom": [[-8.636, -2.478, -18.103], [-8.644, -7.209, -18.052], [-4.466, -9.567, -18.046], [-4.486, -0.125, -18.051], [-1.686, -0.128, -18.088], [-7.245, -0.118, -18.059], [-3.076, -2.477, -18.066], [-10.043, -4.859, -18.063], [-4.474, -4.844, -18.032], [-5.874, -7.212, -18.014], [-7.257, -4.851, -18.039], [-3.064, -7.224, -18.021], [-7.269, -9.565, -18.027], [-5.881, -2.463, -18.007], [-10.026, -9.572, -17.995], [-5.867, -10.376, -15.944], [-1.705, -3.293, -15.901], [-3.058, -0.906, -15.877], [-8.654, -5.611, -15.86], [-7.282, -3.3, -15.854], [-4.466, -3.246, -15.86], [-4.484, -8.022, -15.707], [-11.474, -10.328, -15.798], [-0.386, -0.904, -15.798], [-7.265, -7.987, -15.741], [-3.088, -5.622, -15.774], [-10.032, -7.955, -15.77], [-5.866, -5.613, -15.749], [-8.611, -10.358, -15.702], [-5.877, -0.942, -15.508], [-8.721, -2.565, -14.162], [-8.58, -7.022, -14.11], [-7.51, -0.05, -14.125], [-4.464, -6.423, -14.102], [-4.216, -0.187, -14.112], [-6.045, -9.154, -13.655], [-5.937, -3.518, -13.625], [-2.934, -3.732, -13.635], [-10.187, -9.355, -13.588], [-8.465, -6.018, -11.664], [-12.348, -11.782, -11.563], [-8.24, -11.751, -11.514], [-4.332, -6.063, -11.439], [-6.113, -10.3, -11.428], [-2.232, -4.6, -11.392], [-6.385, -4.533, -11.385], [-10.303, -10.251, -11.276], [-8.352, -1.48, -9.48], [-4.162, -1.494, -9.468], [-8.309, -7.342, -9.422], [-2.086, -2.978, -9.429], [-6.274, -2.949, -9.396], [-4.196, -7.437, -9.316], [-6.277, -8.88, -9.315], [-10.387, -8.767, -9.248], [-8.356, -0.031, -7.341], [-2.067, -4.416, -7.312], [-4.184, -0.042, -7.333], [-6.248, -4.405, -7.301], [-8.325, -5.889, -7.314], [-6.277, -10.378, -7.273], [-4.165, -5.876, -7.294], [-10.438, -10.365, -7.276], [-6.262, -2.952, -5.218], [-2.087, -2.952, -5.218], [-6.262, -8.855, -5.218], [-10.436, -8.855, -5.218], [-8.349, -7.38, -5.218], [-4.174, -7.38, -5.218], [-4.174, -1.476, -5.218], [-8.349, -1.476, -5.218], [-4.174, 0.0, -3.131], [0.0, 0.0, -3.131], [-4.174, -5.904, -3.131], [-8.349, -5.904, -3.131], [-6.262, -4.428, -3.131], [-2.087, -4.428, -3.131], [-6.262, -10.331, -3.131], [-10.436, -10.331, -3.131], [-6.262, -8.855, -1.044], [-10.436, -8.855, -1.044], [-2.087, -2.952, -1.044], [-6.262, -2.952, -1.044], [-4.174, -1.476, -1.044], [-8.349, -1.476, -1.044], [-4.174, -7.38, -1.044], [-8.349, -7.38, -1.044], [-4.174, -5.904, 1.044], [-8.349, -5.904, 1.044], [0.0, 0.0, 1.044], [-4.174, 0.0, 1.044], [-6.262, -10.331, 1.044], [-10.436, -10.331, 1.044], [-2.087, -4.428, 1.044], [-6.262, -4.428, 1.044], [-2.087, -2.952, 3.131], [-6.262, -2.952, 3.131], [-10.436, -8.855, 3.131], [-6.262, -8.855, 3.131], [-4.174, -7.38, 3.131], [-8.349, -7.38, 3.131], [-8.349, -1.476, 3.131], [-4.174, -1.476, 3.131], [0.0, 0.0, 5.218], [-4.174, 0.0, 5.218], [-8.349, -5.904, 5.218], [-4.174, -5.904, 5.218], [-2.087, -4.428, 5.218], [-6.262, -4.428, 5.218], [-10.436, -10.331, 5.218], [-6.262, -10.331, 5.218], [-4.17, -7.442, 7.26], [-6.266, -2.921, 7.288], [-8.363, -7.442, 7.26], [-2.092, -2.928, 7.309], [-4.179, -1.454, 7.309], [-8.353, -1.454, 7.31], [-10.441, -8.921, 7.348], [-6.267, -8.902, 7.349], [-4.146, -5.889, 9.255], [-8.395, -5.891, 9.255], [-6.271, -4.513, 9.281], [-2.096, -4.409, 9.394], [-4.183, -0.024, 9.432], [-8.356, -0.022, 9.432], [-6.27, -10.357, 9.486], [-10.443, -10.342, 9.511], [-8.353, -7.313, 11.341], [-4.195, -7.317, 11.336], [-8.357, -1.672, 11.38], [-4.196, -1.677, 11.377], [-6.279, -3.158, 11.41], [-6.276, -8.817, 11.545], [-10.448, -8.778, 11.577], [-2.1, -3.135, 11.661], [-8.108, -6.198, 13.557], [-4.423, -6.215, 13.559], [-4.787, -0.74, 13.623], [-7.762, -0.736, 13.624], [-2.102, -4.259, 14.098], [-6.273, -3.528, 14.068], [-6.274, -11.575, 14.128], [-10.45, -9.235, 14.132], [-6.275, -8.47, 14.184], [-6.267, -5.257, 15.537], [-7.674, -2.853, 15.76], [-4.88, -2.853, 15.771], [-6.272, -10.009, 15.798], [-9.096, -5.223, 15.76], [-10.448, -7.622, 15.759], [-3.454, -5.225, 15.761], [-7.677, -7.623, 15.805], [-4.874, -7.622, 15.811], [-9.086, -9.976, 15.807], [-11.811, -9.981, 15.81], [-6.274, -0.518, 15.882], [-2.098, -2.862, 15.863], [-3.46, -0.535, 15.862], [-0.738, -0.533, 15.866], [-7.65, -6.015, 17.984], [-4.899, -6.008, 17.989], [-9.044, -8.379, 18.013], [-3.51, -8.381, 18.02], [-9.041, -3.654, 18.031], [-3.514, -3.657, 18.041], [-4.89, -1.308, 18.052], [-7.662, -1.313, 18.052], [-7.669, -10.741, 18.056], [-4.88, -10.738, 18.057], [-10.456, -6.016, 18.015], [-10.449, -10.751, 18.051], [-6.275, -3.667, 18.026], [-2.105, -1.303, 18.09], [-6.28, -8.369, 18.071], [-7.679, -4.441, 20.209], [-2.106, -4.44, 20.24], [-9.062, -6.789, 20.197], [-4.895, -4.442, 20.221], [-3.5, -6.797, 20.212], [-10.454, -9.155, 20.217], [-6.29, -6.784, 20.239], [-4.884, -9.156, 20.22], [-11.851, -11.529, 20.231], [-7.688, -9.152, 20.22], [-6.285, -11.509, 20.269], [-9.064, -2.086, 20.237], [-9.066, -11.52, 20.236], [-3.506, -2.076, 20.244], [-6.283, -2.097, 20.267], [-9.063, -5.212, 22.455], [-3.507, -5.206, 22.448], [-10.453, -7.567, 22.408], [-6.291, -5.216, 22.449], [-4.899, -7.568, 22.426], [-11.859, -9.941, 22.418], [-7.678, -7.565, 22.445], [-6.293, -9.928, 22.441], [-0.732, -0.5, 22.44], [-9.05, -9.934, 22.437], [-3.496, -0.493, 22.457], [-2.111, -2.862, 22.47], [-6.284, -0.493, 22.415], [-4.876, -2.866, 22.46], [-7.693, -2.867, 22.446]]}}, {"contact_face": "(110)", "contact_strains_percent": [2.4, 2.4], "area_angstrom2": 98.6, "formula": "In48Ir90P52", "electron_barrier_eV": 0.42, "hole_barrier_eV": 0.92, "interface_energy_J_per_m2": 0.88, "rough_electron_barriers_at_the_semiconductors_upper_and_lower_faces_from_the_field_in_its_middle_eV": [0.6, 0.24], "k_mesh": [4, 2, 1], "largest_force_eV_per_angstrom": 0.028, "relaxation_settled": true, "thickest_mixed_layer_angstrom": 1.7, "contact_atoms": 90, "contact_atoms_over_3.6_angstrom_from_the_semiconductors": 52, "structure_from_the_learned_potential": {"lattice_angstrom": [[8.349, 0.0, 0.0], [0.0, 11.807, 0.0], [-0.81, 1.378, 38.765]], "species": ["Ir", "Ir", "Ir", "Ir", "Ir", "Ir", "Ir", "Ir", "Ir", "Ir", "Ir", "Ir", "Ir", "Ir", "Ir", "Ir", "Ir", "Ir", "Ir", "Ir", "Ir", "Ir", "Ir", "Ir", "Ir", "Ir", "Ir", "P", "P", "In", "In", "In", "In", "P", "P", "P", "P", "P", "In", "In", "P", "P", "P", "In", "In", "P", "In", "In", "P", "P", "P", "In", "In", "In", "In", "In", "In", "P", "P", "P", "P", "In", "In", "In", "In", "P", "P", "P", "P", "In", "In", "In", "In", "P", "P", "P", "P", "In", "In", "In", "In", "P", "P", "P", "P", "In", "In", "In", "In", "P", "P", "P", "P", "In", "In", "In", "In", "P", "P", "P", "P", "In", "P", "In", "In", "In", "P", "P", "P", "P", "In", "P", "P", "P", "In", "In", "In", "In", "In", "In", "P", "In", "P", "Ir", "Ir", "P", "P", "P", "Ir", "Ir", "Ir", "Ir", "Ir", "Ir", "Ir", "P", "Ir", "Ir", "Ir", "Ir", "Ir", "Ir", "Ir", "Ir", "Ir", "Ir", "Ir", "Ir", "Ir", "Ir", "Ir", "Ir", "Ir", "Ir", "Ir", "Ir", "Ir", "Ir", "Ir", "Ir", "Ir", "Ir", "Ir", "Ir", "Ir", "Ir", "Ir", "Ir", "Ir", "Ir", "Ir", "Ir", "Ir", "Ir", "Ir", "Ir", "Ir", "Ir", "Ir", "Ir", "Ir", "Ir", "Ir", "Ir", "Ir", "Ir", "Ir", "Ir", "Ir", "Ir"], "cartesian_positions_angstrom": [[1.725, 8.671, -16.017], [6.335, 7.363, -16.008], [3.528, 3.405, -16.062], [8.194, 2.127, -16.028], [4.517, 0.796, -15.994], [0.806, 11.312, -16.022], [7.24, 4.729, -16.001], [2.59, 6.057, -16.014], [5.433, 10.014, -16.004], [5.83, 2.761, -14.777], [4.883, 5.392, -14.753], [3.132, 10.665, -14.741], [2.202, 1.472, -14.744], [4.02, 8.017, -14.712], [6.82, 0.161, -14.677], [1.258, 4.062, -14.694], [7.737, 9.461, -14.671], [0.281, 6.57, -14.65], [3.498, 3.436, -13.379], [8.262, 2.175, -13.336], [0.942, 11.38, -13.332], [5.342, 9.977, -13.311], [6.954, 4.574, -13.245], [2.674, 6.067, -13.271], [1.883, 8.821, -13.24], [6.146, 7.187, -13.219], [4.895, 1.05, -12.906], [8.177, 8.038, -12.901], [6.407, 2.592, -12.071], [3.255, 10.89, -11.808], [0.839, 4.807, -11.86], [4.799, 5.264, -11.706], [7.091, 11.2, -11.743], [1.125, 1.162, -11.701], [5.065, 8.376, -11.655], [3.162, 2.044, -11.642], [2.903, 7.653, -11.585], [8.038, 10.256, -9.462], [6.586, 2.954, -9.449], [1.846, 8.769, -9.374], [0.409, 4.322, -9.386], [3.779, 10.433, -9.298], [4.579, 4.565, -9.275], [5.874, 8.93, -9.254], [2.595, 2.97, -9.252], [6.274, 1.476, -7.365], [8.306, 11.746, -7.372], [0.039, 5.854, -7.34], [6.299, 7.377, -7.296], [2.054, 1.465, -7.282], [2.07, 7.353, -7.278], [4.135, 0.064, -7.246], [4.214, 5.976, -7.227], [2.087, 2.952, -5.218], [2.087, 8.855, -5.218], [6.262, 2.952, -5.218], [6.262, 8.855, -5.218], [0.0, 10.331, -5.218], [0.0, 4.428, -5.218], [4.174, 10.331, -5.218], [4.174, 4.428, -5.218], [4.174, 5.904, -3.131], [4.174, 0.0, -3.131], [0.0, 5.904, -3.131], [0.0, 0.0, -3.131], [2.087, 1.476, -3.131], [2.087, 7.38, -3.131], [6.262, 1.476, -3.131], [6.262, 7.38, -3.131], [6.262, 8.855, -1.044], [6.262, 2.952, -1.044], [2.087, 8.855, -1.044], [2.087, 2.952, -1.044], [4.174, 4.428, -1.044], [4.174, 10.331, -1.044], [0.0, 4.428, -1.044], [0.0, 10.331, -1.044], [0.0, 0.0, 1.044], [0.0, 5.904, 1.044], [4.174, 0.0, 1.044], [4.174, 5.904, 1.044], [6.262, 7.38, 1.044], [6.262, 1.476, 1.044], [2.087, 7.38, 1.044], [2.087, 1.476, 1.044], [2.087, 2.952, 3.131], [2.087, 8.855, 3.131], [6.262, 2.952, 3.131], [6.262, 8.855, 3.131], [0.0, 10.331, 3.131], [0.0, 4.428, 3.131], [4.174, 10.331, 3.131], [4.174, 4.428, 3.131], [4.174, 5.904, 5.218], [4.174, 0.0, 5.218], [0.0, 5.904, 5.218], [0.0, 0.0, 5.218], [2.087, 1.476, 5.218], [2.087, 7.38, 5.218], [6.262, 1.476, 5.218], [6.262, 7.38, 5.218], [6.297, 3.009, 7.223], [4.133, 10.25, 7.253], [6.269, 8.871, 7.257], [1.976, 8.874, 7.294], [2.143, 2.971, 7.327], [4.204, 4.482, 7.336], [0.03, 4.446, 7.376], [8.328, 10.419, 7.379], [6.387, 1.39, 9.151], [4.006, 6.114, 9.309], [1.771, 7.3, 9.313], [6.186, 7.438, 9.353], [2.429, 1.485, 9.382], [4.36, 11.522, 9.461], [0.249, 0.054, 9.567], [8.097, 5.654, 9.685], [6.335, 9.578, 10.864], [6.402, 3.01, 11.017], [1.468, 8.226, 11.617], [2.628, 10.707, 11.661], [3.29, 2.233, 11.715], [3.525, 5.287, 11.751], [0.152, 10.808, 12.058], [7.629, 4.945, 12.292], [6.335, 6.796, 12.389], [8.109, 1.255, 12.457], [1.487, 5.206, 12.794], [4.919, 4.03, 13.108], [7.707, 8.343, 13.285], [4.22, 6.801, 13.309], [1.214, 2.847, 13.33], [3.267, 9.338, 13.362], [2.299, 0.259, 13.401], [6.0, 1.576, 13.395], [6.75, 10.504, 13.718], [1.708, 7.26, 14.336], [4.684, 11.381, 14.567], [6.523, 6.08, 14.634], [8.311, 0.884, 14.75], [3.643, 2.156, 14.676], [7.339, 3.519, 14.699], [2.76, 4.782, 14.703], [0.982, 9.996, 14.709], [5.452, 8.758, 14.727], [6.99, 10.729, 16.011], [7.879, 8.061, 15.976], [5.069, 4.16, 15.97], [0.401, 5.478, 15.975], [1.324, 2.888, 16.032], [4.105, 6.755, 16.017], [5.982, 1.559, 16.048], [3.225, 9.438, 16.041], [2.274, 0.229, 16.065], [6.443, 6.141, 17.37], [2.726, 4.808, 17.368], [7.372, 3.507, 17.368], [5.523, 8.738, 17.373], [1.842, 7.429, 17.3], [4.621, 11.371, 17.341], [0.893, 10.023, 17.368], [3.656, 2.194, 17.365], [8.32, 0.869, 17.421], [4.132, 6.778, 18.709], [0.406, 5.478, 18.697], [5.066, 4.148, 18.696], [3.223, 9.397, 18.729], [7.852, 8.078, 18.708], [2.281, 0.207, 18.733], [6.93, 10.694, 18.75], [1.346, 2.846, 18.718], [5.99, 1.511, 18.719], [1.821, 7.435, 20.02], [6.447, 6.128, 20.055], [2.752, 4.824, 20.024], [0.9, 10.042, 20.044], [5.53, 8.749, 20.054], [8.313, 0.867, 20.064], [4.605, 11.37, 20.022], [7.377, 3.5, 20.032], [3.661, 2.177, 20.049], [7.846, 8.107, 21.41], [4.12, 6.79, 21.388], [0.422, 5.468, 21.365], [6.93, 10.69, 21.416], [3.228, 9.408, 21.401], [6.005, 1.532, 21.395], [2.286, 0.201, 21.393], [5.072, 4.158, 21.372], [1.348, 2.824, 21.387]]}, "structure_relaxed_in_r2scan": {"lattice_angstrom": [[8.349, 0.0, 0.0], [0.0, 11.807, 0.0], [-0.823, 1.387, 38.764]], "species": ["Ir", "Ir", "Ir", "Ir", "Ir", "Ir", "Ir", "Ir", "Ir", "Ir", "Ir", "Ir", "Ir", "Ir", "Ir", "Ir", "Ir", "Ir", "Ir", "Ir", "Ir", "Ir", "Ir", "Ir", "Ir", "Ir", "Ir", "P", "P", "In", "In", "In", "In", "P", "P", "P", "P", "P", "In", "In", "P", "P", "P", "In", "In", "P", "In", "In", "P", "P", "P", "In", "In", "In", "In", "In", "In", "P", "P", "P", "P", "In", "In", "In", "In", "P", "P", "P", "P", "In", "In", "In", "In", "P", "P", "P", "P", "In", "In", "In", "In", "P", "P", "P", "P", "In", "In", "In", "In", "P", "P", "P", "P", "In", "In", "In", "In", "P", "P", "P", "P", "In", "P", "In", "In", "In", "P", "P", "P", "P", "In", "P", "P", "P", "In", "In", "In", "In", "In", "In", "P", "In", "P", "Ir", "Ir", "P", "P", "P", "Ir", "Ir", "Ir", "Ir", "Ir", "Ir", "Ir", "P", "Ir", "Ir", "Ir", "Ir", "Ir", "Ir", "Ir", "Ir", "Ir", "Ir", "Ir", "Ir", "Ir", "Ir", "Ir", "Ir", "Ir", "Ir", "Ir", "Ir", "Ir", "Ir", "Ir", "Ir", "Ir", "Ir", "Ir", "Ir", "Ir", "Ir", "Ir", "Ir", "Ir", "Ir", "Ir", "Ir", "Ir", "Ir", "Ir", "Ir", "Ir", "Ir", "Ir", "Ir", "Ir", "Ir", "Ir", "Ir", "Ir", "Ir", "Ir", "Ir", "Ir", "Ir"], "cartesian_positions_angstrom": [[1.724, 8.68, -16.026], [6.33, 7.366, -16.029], [3.516, 3.422, -16.079], [8.18, 2.145, -16.054], [4.506, 0.799, -16.029], [0.799, 11.318, -16.021], [7.239, 4.744, -16.032], [2.597, 6.058, -16.002], [5.415, 10.031, -15.998], [5.825, 2.775, -14.796], [4.912, 5.393, -14.743], [3.129, 10.692, -14.716], [2.181, 1.492, -14.788], [4.026, 8.028, -14.736], [6.823, 0.19, -14.683], [1.257, 4.037, -14.697], [7.719, 9.466, -14.679], [0.309, 6.572, -14.658], [3.496, 3.42, -13.404], [8.263, 2.153, -13.362], [0.926, 11.396, -13.353], [5.355, 9.967, -13.312], [7.008, 4.566, -13.288], [2.685, 6.093, -13.292], [1.893, 8.801, -13.244], [6.154, 7.22, -13.245], [4.883, 1.086, -12.95], [8.193, 8.031, -12.944], [6.438, 2.562, -12.079], [3.244, 10.902, -11.831], [0.846, 4.862, -11.851], [4.831, 5.223, -11.758], [7.123, 11.151, -11.748], [1.107, 1.167, -11.671], [5.087, 8.375, -11.638], [3.16, 2.037, -11.649], [2.92, 7.65, -11.572], [8.041, 10.224, -9.463], [6.606, 2.969, -9.448], [1.862, 8.748, -9.365], [0.425, 4.344, -9.385], [3.771, 10.438, -9.324], [4.587, 4.56, -9.31], [5.866, 8.925, -9.237], [2.602, 2.955, -9.259], [6.279, 1.475, -7.368], [8.308, 11.74, -7.38], [0.038, 5.856, -7.339], [6.293, 7.371, -7.284], [2.055, 1.466, -7.278], [2.077, 7.344, -7.264], [4.134, 0.061, -7.256], [4.217, 5.958, -7.244], [2.087, 2.952, -5.218], [2.087, 8.855, -5.218], [6.262, 2.952, -5.218], [6.262, 8.855, -5.218], [0.0, 10.331, -5.218], [0.0, 4.428, -5.218], [4.174, 10.331, -5.218], [4.174, 4.428, -5.218], [4.174, 5.904, -3.131], [4.174, 0.0, -3.131], [0.0, 5.904, -3.131], [0.0, 0.0, -3.131], [2.087, 1.476, -3.131], [2.087, 7.38, -3.131], [6.262, 1.476, -3.131], [6.262, 7.38, -3.131], [6.262, 8.855, -1.044], [6.262, 2.952, -1.044], [2.087, 8.855, -1.044], [2.087, 2.952, -1.044], [4.174, 4.428, -1.044], [4.174, 10.331, -1.044], [0.0, 4.428, -1.044], [0.0, 10.331, -1.044], [0.0, 0.0, 1.044], [0.0, 5.904, 1.044], [4.174, 0.0, 1.044], [4.174, 5.904, 1.044], [6.262, 7.38, 1.044], [6.262, 1.476, 1.044], [2.087, 7.38, 1.044], [2.087, 1.476, 1.044], [2.087, 2.952, 3.131], [2.087, 8.855, 3.131], [6.262, 2.952, 3.131], [6.262, 8.855, 3.131], [0.0, 10.331, 3.131], [0.0, 4.428, 3.131], [4.174, 10.331, 3.131], [4.174, 4.428, 3.131], [4.174, 5.904, 5.218], [4.174, 0.0, 5.218], [0.0, 5.904, 5.218], [0.0, 0.0, 5.218], [2.087, 1.476, 5.218], [2.087, 7.38, 5.218], [6.262, 1.476, 5.218], [6.262, 7.38, 5.218], [6.318, 3.007, 7.222], [4.143, 10.255, 7.242], [6.28, 8.879, 7.249], [1.987, 8.87, 7.315], [2.144, 2.944, 7.349], [4.205, 4.454, 7.313], [0.041, 4.443, 7.37], [8.34, 10.429, 7.387], [6.386, 1.423, 9.177], [4.029, 6.096, 9.262], [1.806, 7.301, 9.354], [6.187, 7.443, 9.341], [2.457, 1.492, 9.451], [4.348, 11.517, 9.455], [0.248, 0.074, 9.587], [8.116, 5.697, 9.657], [6.255, 9.61, 10.805], [6.44, 3.028, 11.064], [1.618, 7.979, 11.785], [2.5, 10.628, 11.603], [3.445, 2.07, 11.839], [3.648, 5.236, 11.706], [0.054, 10.72, 12.084], [7.698, 4.973, 12.274], [6.382, 6.815, 12.436], [8.069, 1.145, 12.476], [1.617, 4.804, 12.544], [5.037, 4.119, 13.192], [7.799, 8.283, 13.356], [4.197, 6.823, 13.269], [1.194, 2.732, 13.26], [3.257, 9.416, 13.389], [2.228, 0.174, 13.414], [5.985, 1.565, 13.376], [6.697, 10.455, 13.755], [1.803, 7.507, 14.676], [4.621, 11.401, 14.636], [6.488, 6.055, 14.658], [8.279, 0.949, 14.794], [3.654, 2.153, 14.688], [7.337, 3.498, 14.702], [2.704, 4.906, 14.606], [0.966, 10.055, 14.738], [5.461, 8.739, 14.72], [6.946, 10.73, 16.027], [7.857, 8.076, 16.016], [5.045, 4.171, 15.98], [0.421, 5.49, 15.984], [1.34, 2.901, 16.016], [4.096, 6.758, 16.014], [5.958, 1.557, 16.046], [3.209, 9.433, 16.061], [2.26, 0.273, 16.084], [6.439, 6.157, 17.376], [2.714, 4.806, 17.343], [7.35, 3.531, 17.345], [5.491, 8.736, 17.374], [1.829, 7.44, 17.35], [4.595, 11.376, 17.36], [0.878, 10.07, 17.381], [3.642, 2.215, 17.364], [8.288, 0.889, 17.429], [4.122, 6.807, 18.712], [0.405, 5.487, 18.7], [5.05, 4.174, 18.695], [3.198, 9.412, 18.75], [7.838, 8.097, 18.721], [2.272, 0.225, 18.749], [6.909, 10.731, 18.763], [1.327, 2.87, 18.702], [5.978, 1.538, 18.734], [1.809, 7.443, 20.035], [6.43, 6.145, 20.032], [2.742, 4.832, 20.005], [0.879, 10.069, 20.043], [5.534, 8.769, 20.04], [8.296, 0.879, 20.06], [4.589, 11.389, 20.032], [7.374, 3.52, 20.016], [3.661, 2.208, 20.032], [7.832, 8.128, 21.413], [4.105, 6.786, 21.386], [0.405, 5.492, 21.363], [6.917, 10.7, 21.419], [3.195, 9.414, 21.4], [5.982, 1.545, 21.401], [2.283, 0.238, 21.404], [5.054, 4.174, 21.366], [1.309, 2.844, 21.371]]}}, {"contact_face": "(100)", "contact_strains_percent": [3.0, -2.9], "area_angstrom2": 73.9, "formula": "In39Ir69P41", "electron_barrier_eV": 0.05, "hole_barrier_eV": 1.28, "interface_energy_J_per_m2": 0.75, "k_mesh": [4, 2, 1], "largest_force_eV_per_angstrom": 0.065, "relaxation_settled": true, "thickest_mixed_layer_angstrom": 0.0, "contact_atoms": 69, "contact_atoms_over_3.6_angstrom_from_the_semiconductors": 40, "structure_from_the_learned_potential": {"lattice_angstrom": [[0.0, 5.904, 0.0], [-12.523, 0.0, 0.0], [-4.192, -0.699, 40.553]], "species": ["Ir", "Ir", "Ir", "Ir", "Ir", "Ir", "Ir", "Ir", "Ir", "Ir", "Ir", "Ir", "Ir", "Ir", "Ir", "Ir", "Ir", "Ir", "Ir", "Ir", "P", "P", "P", "P", "In", "In", "In", "In", "In", "In", "P", "P", "P", "P", "P", "P", "In", "In", "In", "In", "In", "In", "P", "P", "P", "In", "In", "In", "P", "P", "P", "In", "In", "In", "P", "P", "P", "In", "In", "In", "P", "P", "P", "In", "In", "In", "P", "P", "P", "In", "In", "In", "P", "P", "P", "P", "P", "In", "In", "In", "P", "In", "In", "P", "P", "P", "In", "P", "P", "In", "In", "In", "P", "In", "In", "P", "P", "P", "P", "In", "Ir", "Ir", "Ir", "Ir", "Ir", "Ir", "Ir", "Ir", "Ir", "Ir", "Ir", "Ir", "Ir", "Ir", "Ir", "Ir", "Ir", "Ir", "Ir", "Ir", "Ir", "Ir", "Ir", "Ir", "Ir", "Ir", "Ir", "Ir", "Ir", "Ir", "Ir", "Ir", "Ir", "Ir", "Ir", "Ir", "Ir", "Ir", "Ir", "Ir", "Ir", "Ir", "Ir", "Ir", "Ir", "Ir", "Ir", "Ir", "Ir"], "cartesian_positions_angstrom": [[-3.267, 1.739, -15.542], [-0.831, 2.861, -15.526], [-2.053, 5.256, -15.516], [-12.042, 0.564, -15.485], [-4.581, 4.04, -15.493], [-7.065, 2.899, -15.469], [-5.81, 0.52, -15.461], [-9.545, 1.69, -15.442], [-8.338, 5.211, -15.421], [-10.794, 4.087, -15.413], [-0.204, 4.659, -13.705], [-3.886, 5.863, -13.714], [-7.617, 1.103, -13.574], [-11.51, 2.333, -13.553], [-5.117, 2.285, -13.51], [-2.69, 3.492, -13.498], [-6.427, 4.647, -13.456], [-10.193, 5.88, -13.358], [-1.417, 1.073, -13.389], [-8.941, 3.43, -13.342], [-0.842, 2.958, -12.168], [-6.874, 2.742, -12.114], [-3.319, 1.624, -12.099], [-9.992, 1.91, -11.941], [-4.452, 4.646, -11.565], [-8.266, 5.397, -11.514], [-12.249, 5.867, -11.446], [-1.977, 2.847, -9.622], [-10.441, 2.938, -9.477], [-6.417, 2.864, -9.424], [-12.471, 4.519, -9.305], [-8.393, 4.465, -9.226], [-4.185, 4.164, -9.203], [-2.058, 1.49, -7.393], [-10.445, 1.529, -7.334], [-6.267, 1.433, -7.329], [-4.142, 5.912, -7.31], [-12.502, 0.046, -7.232], [-8.387, 0.062, -7.207], [-10.436, 2.952, -5.218], [-6.262, 2.952, -5.218], [-2.087, 2.952, -5.218], [0.0, 4.428, -5.218], [-8.349, 4.428, -5.218], [-4.174, 4.428, -5.218], [-8.349, 0.0, -3.131], [-4.174, 0.0, -3.131], [0.0, 0.0, -3.131], [-10.436, 1.476, -3.131], [-6.262, 1.476, -3.131], [-2.087, 1.476, -3.131], [-6.262, 2.952, -1.044], [-2.087, 2.952, -1.044], [-10.436, 2.952, -1.044], [-8.349, 4.428, -1.044], [-4.174, 4.428, -1.044], [0.0, 4.428, -1.044], [-4.174, 0.0, 1.044], [0.0, 0.0, 1.044], [-8.349, 0.0, 1.044], [-6.262, 1.476, 1.044], [-2.087, 1.476, 1.044], [-10.436, 1.476, 1.044], [-2.087, 2.952, 3.131], [-10.436, 2.952, 3.131], [-6.262, 2.952, 3.131], [-4.174, 4.428, 3.131], [0.0, 4.428, 3.131], [-8.349, 4.428, 3.131], [0.0, 0.0, 5.218], [-8.349, 0.0, 5.218], [-4.174, 0.0, 5.218], [-2.087, 1.476, 5.218], [-10.436, 1.476, 5.218], [-6.262, 1.476, 5.218], [-4.207, 4.396, 7.263], [-12.505, 4.405, 7.274], [-2.091, 2.978, 7.278], [-10.395, 2.938, 7.32], [-6.314, 2.927, 7.328], [-8.346, 4.447, 7.352], [-4.226, 0.088, 9.226], [-12.508, 0.082, 9.259], [-2.106, 1.485, 9.376], [-10.367, 1.407, 9.405], [-6.322, 1.472, 9.462], [-8.328, 5.766, 9.555], [-12.458, 4.314, 11.149], [-4.271, 4.501, 11.234], [-2.16, 3.102, 11.331], [-10.414, 2.784, 11.53], [-6.284, 2.84, 11.642], [-8.376, 4.327, 11.714], [-3.866, 5.646, 13.398], [-12.423, 5.045, 13.466], [-7.578, 1.319, 13.912], [-2.209, 3.179, 13.978], [-11.097, 2.136, 14.029], [-5.134, 2.315, 14.06], [-8.374, 4.758, 14.404], [-5.802, 0.387, 15.264], [-3.17, 1.586, 15.261], [-1.917, 5.114, 15.321], [-0.524, 2.734, 15.355], [-9.319, 1.556, 15.453], [-10.661, 3.925, 15.507], [-4.436, 3.997, 15.515], [-6.905, 2.824, 15.55], [-11.791, 0.432, 15.56], [-1.222, 0.995, 17.33], [-2.496, 3.364, 17.334], [-12.53, 4.517, 17.364], [-9.968, 5.737, 17.379], [-7.507, 0.966, 17.381], [-8.774, 3.39, 17.39], [-3.721, 5.758, 17.376], [-6.235, 4.591, 17.399], [-5.002, 2.159, 17.397], [-11.237, 2.196, 17.466], [-4.362, 3.952, 19.285], [-3.086, 1.615, 19.272], [-1.861, 5.142, 19.258], [-6.869, 2.767, 19.276], [-5.576, 0.432, 19.308], [-10.635, 3.975, 19.321], [-9.352, 1.607, 19.316], [-8.115, 5.132, 19.269], [-0.619, 2.777, 19.302], [-11.893, 0.4, 19.291], [-4.975, 2.198, 21.23], [-3.733, 5.73, 21.232], [-2.476, 3.381, 21.217], [-7.487, 1.008, 21.224], [-6.238, 4.539, 21.192], [-11.258, 2.182, 21.246], [-10.009, 5.748, 21.217], [-8.76, 3.378, 21.232], [-1.234, 1.0, 21.213], [-12.519, 4.539, 21.252], [-5.602, 0.414, 23.123], [-4.36, 3.962, 23.178], [-3.094, 1.616, 23.158], [-8.136, 5.142, 23.168], [-6.885, 2.797, 23.118], [-11.878, 0.415, 23.176], [-10.646, 3.97, 23.178], [-9.39, 1.592, 23.15], [-1.852, 5.137, 23.19], [-0.627, 2.757, 23.18]]}, "structure_relaxed_in_r2scan": {"lattice_angstrom": [[0.0, 5.904, 0.0], [-12.523, 0.0, 0.0], [-4.194, -0.706, 40.534]], "species": ["Ir", "Ir", "Ir", "Ir", "Ir", "Ir", "Ir", "Ir", "Ir", "Ir", "Ir", "Ir", "Ir", "Ir", "Ir", "Ir", "Ir", "Ir", "Ir", "Ir", "P", "P", "P", "P", "In", "In", "In", "In", "In", "In", "P", "P", "P", "P", "P", "P", "In", "In", "In", "In", "In", "In", "P", "P", "P", "In", "In", "In", "P", "P", "P", "In", "In", "In", "P", "P", "P", "In", "In", "In", "P", "P", "P", "In", "In", "In", "P", "P", "P", "In", "In", "In", "P", "P", "P", "P", "P", "In", "In", "In", "P", "In", "In", "P", "P", "P", "In", "P", "P", "In", "In", "In", "P", "In", "In", "P", "P", "P", "P", "In", "Ir", "Ir", "Ir", "Ir", "Ir", "Ir", "Ir", "Ir", "Ir", "Ir", "Ir", "Ir", "Ir", "Ir", "Ir", "Ir", "Ir", "Ir", "Ir", "Ir", "Ir", "Ir", "Ir", "Ir", "Ir", "Ir", "Ir", "Ir", "Ir", "Ir", "Ir", "Ir", "Ir", "Ir", "Ir", "Ir", "Ir", "Ir", "Ir", "Ir", "Ir", "Ir", "Ir", "Ir", "Ir", "Ir", "Ir", "Ir", "Ir"], "cartesian_positions_angstrom": [[-3.281, 1.733, -15.537], [-0.814, 2.876, -15.523], [-2.052, 5.251, -15.519], [-12.067, 0.553, -15.492], [-4.55, 4.058, -15.511], [-7.05, 2.895, -15.469], [-5.812, 0.513, -15.472], [-9.554, 1.704, -15.442], [-8.324, 5.221, -15.442], [-10.774, 4.107, -15.418], [-0.188, 4.663, -13.689], [-3.893, 5.866, -13.709], [-7.622, 1.103, -13.588], [-11.517, 2.337, -13.556], [-5.124, 2.287, -13.545], [-2.692, 3.496, -13.488], [-6.415, 4.648, -13.461], [-10.189, 5.889, -13.335], [-1.42, 1.091, -13.425], [-8.942, 3.426, -13.328], [-0.828, 2.97, -12.183], [-6.884, 2.734, -12.136], [-3.342, 1.616, -12.124], [-10.005, 1.923, -11.948], [-4.442, 4.661, -11.55], [-8.252, 5.391, -11.522], [-12.273, 5.869, -11.435], [-1.958, 2.823, -9.649], [-10.452, 2.953, -9.478], [-6.435, 2.853, -9.43], [-12.49, 4.528, -9.294], [-8.394, 4.464, -9.227], [-4.183, 4.114, -9.194], [-2.057, 1.494, -7.382], [-10.44, 1.538, -7.325], [-6.269, 1.426, -7.32], [-4.139, 5.902, -7.336], [-12.496, 0.054, -7.23], [-8.388, 0.062, -7.212], [-10.436, 2.952, -5.218], [-6.262, 2.952, -5.218], [-2.087, 2.952, -5.218], [0.0, 4.428, -5.218], [-8.349, 4.428, -5.218], [-4.174, 4.428, -5.218], [-8.349, 0.0, -3.131], [-4.174, 0.0, -3.131], [0.0, 0.0, -3.131], [-10.436, 1.476, -3.131], [-6.262, 1.476, -3.131], [-2.087, 1.476, -3.131], [-6.262, 2.952, -1.044], [-2.087, 2.952, -1.044], [-10.436, 2.952, -1.044], [-8.349, 4.428, -1.044], [-4.174, 4.428, -1.044], [0.0, 4.428, -1.044], [-4.174, 0.0, 1.044], [0.0, 0.0, 1.044], [-8.349, 0.0, 1.044], [-6.262, 1.476, 1.044], [-2.087, 1.476, 1.044], [-10.436, 1.476, 1.044], [-2.087, 2.952, 3.131], [-10.436, 2.952, 3.131], [-6.262, 2.952, 3.131], [-4.174, 4.428, 3.131], [0.0, 4.428, 3.131], [-8.349, 4.428, 3.131], [0.0, 0.0, 5.218], [-8.349, 0.0, 5.218], [-4.174, 0.0, 5.218], [-2.087, 1.476, 5.218], [-10.436, 1.476, 5.218], [-6.262, 1.476, 5.218], [-4.208, 4.4, 7.262], [-12.507, 4.411, 7.276], [-2.09, 2.976, 7.295], [-10.395, 2.941, 7.33], [-6.317, 2.931, 7.334], [-8.348, 4.454, 7.346], [-4.236, 0.087, 9.236], [-12.502, 0.083, 9.278], [-2.111, 1.474, 9.378], [-10.359, 1.406, 9.399], [-6.327, 1.488, 9.461], [-8.319, 5.761, 9.572], [-12.47, 4.288, 11.142], [-4.312, 4.51, 11.246], [-2.201, 3.123, 11.32], [-10.409, 2.786, 11.531], [-6.322, 2.836, 11.671], [-8.392, 4.353, 11.739], [-3.863, 5.632, 13.423], [-12.415, 5.04, 13.458], [-7.591, 1.336, 13.898], [-2.176, 3.168, 13.967], [-11.105, 2.132, 14.042], [-5.101, 2.317, 14.068], [-8.341, 4.799, 14.446], [-5.798, 0.404, 15.266], [-3.151, 1.606, 15.262], [-1.915, 5.104, 15.337], [-0.506, 2.74, 15.356], [-9.326, 1.559, 15.446], [-10.641, 3.932, 15.494], [-4.438, 3.985, 15.521], [-6.901, 2.818, 15.549], [-11.805, 0.431, 15.548], [-1.233, 0.99, 17.343], [-2.49, 3.367, 17.345], [-12.508, 4.52, 17.367], [-9.985, 5.725, 17.387], [-7.512, 0.973, 17.389], [-8.756, 3.38, 17.39], [-3.735, 5.765, 17.362], [-6.231, 4.593, 17.396], [-5.006, 2.163, 17.393], [-11.218, 2.192, 17.423], [-4.351, 3.952, 19.28], [-3.092, 1.607, 19.26], [-1.857, 5.143, 19.259], [-6.862, 2.774, 19.269], [-5.593, 0.427, 19.294], [-10.625, 3.964, 19.294], [-9.36, 1.593, 19.304], [-8.12, 5.124, 19.269], [-0.622, 2.778, 19.277], [-11.895, 0.399, 19.276], [-4.977, 2.194, 21.223], [-3.719, 5.731, 21.221], [-2.486, 3.373, 21.205], [-7.489, 1.01, 21.214], [-6.235, 4.536, 21.183], [-11.26, 2.174, 21.227], [-10.013, 5.739, 21.2], [-8.754, 3.37, 21.215], [-1.223, 1.005, 21.206], [-12.52, 4.535, 21.234], [-5.594, 0.412, 23.114], [-4.353, 3.959, 23.162], [-3.089, 1.609, 23.158], [-8.131, 5.14, 23.14], [-6.872, 2.789, 23.108], [-11.883, 0.411, 23.167], [-10.642, 3.964, 23.154], [-9.385, 1.586, 23.131], [-1.841, 5.133, 23.175], [-0.621, 2.761, 23.164]]}}, {"contact_face": "(111)", "contact_strains_percent": [5.8, -0.8], "area_angstrom2": 73.9, "formula": "In37Ir64P37", "electron_barrier_eV": 0.18, "hole_barrier_eV": 1.16, "interface_energy_J_per_m2": 0.71, "k_mesh": [4, 4, 1], "largest_force_eV_per_angstrom": 0.105, "relaxation_settled": true, "thickest_mixed_layer_angstrom": 0.0, "contact_atoms": 64, "contact_atoms_over_3.6_angstrom_from_the_semiconductors": 38, "structure_from_the_learned_potential": {"lattice_angstrom": [[4.174, 5.904, 0.0], [-8.349, 5.904, 0.0], [2.463, -0.415, 38.203]], "species": ["Ir", "Ir", "Ir", "Ir", "Ir", "Ir", "Ir", "Ir", "Ir", "Ir", "Ir", "Ir", "Ir", "Ir", "Ir", "Ir", "Ir", "Ir", "Ir", "Ir", "Ir", "In", "P", "P", "P", "In", "In", "In", "P", "In", "In", "In", "P", "P", "In", "P", "P", "P", "In", "In", "In", "In", "In", "P", "P", "P", "In", "In", "In", "P", "P", "P", "In", "In", "In", "P", "P", "P", "In", "In", "In", "P", "P", "P", "In", "In", "In", "P", "P", "P", "In", "In", "In", "P", "P", "P", "In", "In", "P", "P", "P", "In", "P", "P", "In", "In", "In", "P", "In", "In", "P", "P", "P", "P", "In", "Ir", "Ir", "Ir", "Ir", "Ir", "Ir", "Ir", "Ir", "Ir", "Ir", "Ir", "Ir", "Ir", "Ir", "Ir", "Ir", "Ir", "Ir", "Ir", "Ir", "Ir", "Ir", "Ir", "Ir", "Ir", "Ir", "Ir", "Ir", "Ir", "Ir", "Ir", "Ir", "Ir", "Ir", "Ir", "Ir", "Ir", "Ir", "Ir", "Ir", "Ir", "Ir", "Ir"], "cartesian_positions_angstrom": [[-5.915, 8.113, -15.879], [-3.241, 7.0, -15.9], [1.733, 7.55, -15.889], [-5.471, 5.429, -15.868], [-0.892, 8.603, -15.87], [-2.792, 4.354, -15.902], [-3.618, 9.705, -15.851], [0.167, 0.594, -15.869], [-0.188, 3.265, -15.876], [-0.561, 5.947, -15.854], [2.107, 4.89, -15.847], [-2.526, 8.445, -13.729], [-1.864, 3.154, -13.711], [-2.258, 5.81, -13.672], [-4.455, 4.161, -13.653], [-7.134, 5.241, -13.642], [0.874, 2.006, -13.643], [-5.193, 9.553, -13.6], [-4.812, 6.854, -13.586], [2.804, 6.373, -13.562], [0.09, 7.364, -13.526], [0.463, 4.671, -13.412], [-1.923, 9.807, -12.071], [-5.931, 8.094, -12.004], [-2.372, 1.835, -11.968], [-4.506, 11.191, -11.433], [-3.796, 5.628, -11.408], [-1.031, 6.606, -11.206], [-0.006, 4.533, -9.631], [-2.025, 2.942, -9.476], [2.042, 2.951, -9.451], [-1.968, 8.748, -9.462], [-4.101, 4.435, -9.228], [-4.137, 10.213, -9.203], [0.006, 5.825, -7.376], [2.074, 7.376, -7.365], [-6.277, 7.389, -7.347], [-2.031, 7.383, -7.27], [4.159, 5.938, -7.252], [-4.133, 5.98, -7.23], [-2.087, 8.855, -5.218], [-6.262, 8.855, -5.218], [-2.087, 2.952, -5.218], [-4.174, 4.428, -5.218], [-4.174, 10.331, -5.218], [0.0, 4.428, -5.218], [-4.174, 5.904, -3.131], [-4.174, 11.807, -3.131], [0.0, 5.904, -3.131], [-2.087, 7.38, -3.131], [-6.262, 7.38, -3.131], [2.087, 7.38, -3.131], [-2.087, 8.855, -1.044], [-6.262, 8.855, -1.044], [-2.087, 2.952, -1.044], [-4.174, 4.428, -1.044], [-4.174, 10.331, -1.044], [0.0, 4.428, -1.044], [-4.174, 5.904, 1.044], [-8.349, 5.904, 1.044], [0.0, 5.904, 1.044], [-2.087, 7.38, 1.044], [-6.262, 7.38, 1.044], [2.087, 7.38, 1.044], [-2.087, 8.855, 3.131], [-6.262, 8.855, 3.131], [-2.087, 2.952, 3.131], [-4.174, 4.428, 3.131], [-4.174, 10.331, 3.131], [0.0, 4.428, 3.131], [-4.174, 5.904, 5.218], [-8.349, 5.904, 5.218], [0.0, 5.904, 5.218], [-2.087, 7.38, 5.218], [-6.262, 7.38, 5.218], [2.087, 7.38, 5.218], [2.127, 3.043, 7.21], [-2.134, 3.001, 7.222], [-0.025, 4.406, 7.303], [-4.223, 4.414, 7.328], [-4.123, 10.36, 7.351], [-2.105, 8.751, 7.416], [2.014, 7.282, 9.171], [-6.175, 7.376, 9.189], [-0.168, 5.919, 9.332], [-4.062, 5.93, 9.38], [-8.301, 5.933, 9.483], [-2.104, 7.505, 9.66], [-6.01, 8.637, 11.32], [-2.653, 2.42, 11.347], [-4.531, 4.923, 11.827], [-3.867, 10.317, 11.834], [0.11, 5.265, 11.896], [0.007, 1.317, 12.064], [-1.841, 7.772, 13.17], [-6.295, 4.558, 13.3], [-3.654, 3.551, 13.461], [1.214, 4.033, 13.464], [0.874, 6.717, 13.504], [3.493, 5.653, 13.541], [-1.422, 5.132, 13.559], [-4.49, 8.874, 13.556], [-6.656, 7.264, 13.602], [-4.119, 6.216, 13.62], [-1.127, 2.488, 13.616], [-1.164, 9.245, 15.758], [1.877, 5.496, 15.746], [-3.423, 7.671, 15.776], [-3.099, 4.977, 15.771], [-2.771, 2.273, 15.777], [-0.808, 6.578, 15.78], [-3.776, 10.313, 15.771], [-6.097, 8.727, 15.772], [-5.721, 6.008, 15.786], [-0.422, 3.882, 15.794], [-0.026, 1.191, 15.808], [-2.052, 3.727, 17.948], [-2.43, 6.414, 17.935], [-5.08, 7.474, 17.963], [0.61, 2.655, 17.933], [-0.155, 8.004, 17.969], [-2.787, 9.101, 17.959], [2.899, 4.254, 17.943], [0.227, 5.332, 17.96], [-4.71, 4.784, 18.002], [-7.357, 5.872, 17.949], [2.506, 6.932, 17.932], [-1.408, 5.162, 20.122], [-1.802, 7.856, 20.189], [-4.424, 8.93, 20.154], [1.29, 4.108, 20.115], [-3.65, 3.553, 20.175], [-6.31, 4.624, 20.159], [3.532, 5.707, 20.17], [0.875, 6.79, 20.148], [-4.046, 6.228, 20.162], [-6.713, 7.318, 20.13], [-1.02, 2.478, 20.164]]}, "structure_relaxed_in_r2scan": {"lattice_angstrom": [[4.174, 5.904, 0.0], [-8.349, 5.904, 0.0], [2.499, -0.409, 38.165]], "species": ["Ir", "Ir", "Ir", "Ir", "Ir", "Ir", "Ir", "Ir", "Ir", "Ir", "Ir", "Ir", "Ir", "Ir", "Ir", "Ir", "Ir", "Ir", "Ir", "Ir", "Ir", "In", "P", "P", "P", "In", "In", "In", "P", "In", "In", "In", "P", "P", "In", "P", "P", "P", "In", "In", "In", "In", "In", "P", "P", "P", "In", "In", "In", "P", "P", "P", "In", "In", "In", "P", "P", "P", "In", "In", "In", "P", "P", "P", "In", "In", "In", "P", "P", "P", "In", "In", "In", "P", "P", "P", "In", "In", "P", "P", "P", "In", "P", "P", "In", "In", "In", "P", "In", "In", "P", "P", "P", "P", "In", "Ir", "Ir", "Ir", "Ir", "Ir", "Ir", "Ir", "Ir", "Ir", "Ir", "Ir", "Ir", "Ir", "Ir", "Ir", "Ir", "Ir", "Ir", "Ir", "Ir", "Ir", "Ir", "Ir", "Ir", "Ir", "Ir", "Ir", "Ir", "Ir", "Ir", "Ir", "Ir", "Ir", "Ir", "Ir", "Ir", "Ir", "Ir", "Ir", "Ir", "Ir", "Ir", "Ir"], "cartesian_positions_angstrom": [[-5.904, 8.109, -15.873], [-3.244, 7.008, -15.878], [1.726, 7.57, -15.872], [-5.486, 5.425, -15.858], [-0.903, 8.61, -15.865], [-2.813, 4.357, -15.879], [-3.62, 9.705, -15.859], [0.173, 0.592, -15.861], [-0.192, 3.25, -15.875], [-0.569, 5.952, -15.854], [2.134, 4.896, -15.848], [-2.489, 8.449, -13.751], [-1.853, 3.15, -13.716], [-2.248, 5.811, -13.662], [-4.47, 4.16, -13.671], [-7.138, 5.226, -13.674], [0.904, 1.997, -13.656], [-5.211, 9.536, -13.606], [-4.828, 6.869, -13.605], [2.773, 6.402, -13.582], [0.104, 7.37, -13.528], [0.458, 4.669, -13.436], [-1.929, 9.826, -12.073], [-5.925, 8.089, -11.98], [-2.374, 1.852, -11.956], [-4.513, 11.168, -11.474], [-3.811, 5.598, -11.443], [-1.06, 6.65, -11.215], [-0.006, 4.544, -9.653], [-2.014, 2.952, -9.463], [2.035, 2.963, -9.436], [-1.951, 8.752, -9.453], [-4.094, 4.443, -9.24], [-4.137, 10.209, -9.224], [-0.004, 5.814, -7.39], [2.069, 7.37, -7.355], [-6.275, 7.384, -7.336], [-2.03, 7.388, -7.251], [4.158, 5.931, -7.265], [-4.126, 5.98, -7.234], [-2.087, 8.855, -5.218], [-6.262, 8.855, -5.218], [-2.087, 2.952, -5.218], [-4.174, 4.428, -5.218], [-4.174, 10.331, -5.218], [0.0, 4.428, -5.218], [-4.174, 5.904, -3.131], [-4.174, 11.807, -3.131], [0.0, 5.904, -3.131], [-2.087, 7.38, -3.131], [-6.262, 7.38, -3.131], [2.087, 7.38, -3.131], [-2.087, 8.855, -1.044], [-6.262, 8.855, -1.044], [-2.087, 2.952, -1.044], [-4.174, 4.428, -1.044], [-4.174, 10.331, -1.044], [0.0, 4.428, -1.044], [-4.174, 5.904, 1.044], [-8.349, 5.904, 1.044], [0.0, 5.904, 1.044], [-2.087, 7.38, 1.044], [-6.262, 7.38, 1.044], [2.087, 7.38, 1.044], [-2.087, 8.855, 3.131], [-6.262, 8.855, 3.131], [-2.087, 2.952, 3.131], [-4.174, 4.428, 3.131], [-4.174, 10.331, 3.131], [0.0, 4.428, 3.131], [-4.174, 5.904, 5.218], [-8.349, 5.904, 5.218], [0.0, 5.904, 5.218], [-2.087, 7.38, 5.218], [-6.262, 7.38, 5.218], [2.087, 7.38, 5.218], [2.137, 3.046, 7.214], [-2.137, 2.998, 7.229], [-0.025, 4.402, 7.298], [-4.227, 4.415, 7.328], [-4.118, 10.369, 7.351], [-2.11, 8.739, 7.432], [2.003, 7.284, 9.175], [-6.172, 7.387, 9.194], [-0.177, 5.94, 9.315], [-4.064, 5.939, 9.382], [-8.298, 5.949, 9.493], [-2.106, 7.518, 9.695], [-5.992, 8.584, 11.356], [-2.643, 2.402, 11.375], [-4.567, 4.907, 11.835], [-3.886, 10.319, 11.832], [0.107, 5.261, 11.894], [-0.013, 1.282, 12.015], [-1.836, 7.786, 13.242], [-6.337, 4.588, 13.302], [-3.681, 3.548, 13.485], [1.201, 4.045, 13.476], [0.86, 6.715, 13.513], [3.496, 5.646, 13.554], [-1.429, 5.134, 13.566], [-4.497, 8.878, 13.575], [-6.707, 7.269, 13.607], [-4.096, 6.194, 13.622], [-1.096, 2.462, 13.619], [-1.168, 9.258, 15.757], [1.866, 5.507, 15.746], [-3.484, 7.68, 15.779], [-3.085, 4.968, 15.766], [-2.73, 2.282, 15.767], [-0.786, 6.565, 15.782], [-3.813, 10.322, 15.777], [-6.118, 8.728, 15.77], [-5.719, 6.038, 15.778], [-0.412, 3.891, 15.775], [-0.021, 1.196, 15.806], [-2.023, 3.741, 17.941], [-2.427, 6.419, 17.916], [-5.077, 7.474, 17.964], [0.623, 2.657, 17.935], [-0.16, 8.012, 17.931], [-2.77, 9.11, 17.934], [2.912, 4.259, 17.937], [0.248, 5.335, 17.954], [-4.69, 4.792, 17.979], [-7.336, 5.877, 17.949], [2.519, 6.94, 17.928], [-1.39, 5.173, 20.114], [-1.771, 7.86, 20.145], [-4.414, 8.933, 20.137], [1.297, 4.112, 20.109], [-3.636, 3.557, 20.141], [-6.305, 4.628, 20.131], [3.544, 5.703, 20.145], [0.883, 6.791, 20.117], [-4.018, 6.237, 20.13], [-6.719, 7.323, 20.109], [-1.013, 2.472, 20.134]]}}], "notes_on_the_results": {"notes": ["in cell 2 the two interfaces together are rich in the semiconductor's anions, as the search could choose among a face's endings and add atoms; a real contact with fewer to draw on could have another barrier", "at electron barriers under 0.09 eV the Fermi level is inside r²SCAN's own conduction band, whose electrons may hold the barrier up", "in 1 of its 4 cells the two crystals have mixed, so the interface isn't abrupt: the barrier there is that of the mixed layer found, and not of the contact's own crystal and face, and the interface energy includes the heat of that reaction, as far as this thin cell and short search let it go", "the search could add or remove atoms at the chemical potentials given, as if from a reservoir, and the interface energy includes what that gained; had the two crystals been their only source, with pure elements left over, the same cells would give 0.85 J/m², or less if those elements reacted in turn"]}, "run_times": ["structure search with the learned potential PET-MAD, 8 runs (138 to 204 atoms): 529 to 1,010 s each on 16 vCPUs (AMD EPYC, Intel Xeon).", "r²SCAN relaxation in our DFT code (204 atoms): 825 s on 60 vCPUs (Intel Xeon).", "r²SCAN single point in our DFT code (204 atoms): 649 s on 60 vCPUs (AMD EPYC).", "r²SCAN relaxation in our DFT code, 3 runs (138 to 190 atoms): 360 to 755 s each on 16 vCPUs (AMD EPYC, Intel Xeon).", "r²SCAN single point in our DFT code (190 atoms): 241 s on 60 vCPUs (AMD EPYC).", "r²SCAN single point in our DFT code, 2 runs (138 to 149 atoms): 250 to 410 s each on 16 vCPUs (AMD EPYC, Intel Xeon)."]}